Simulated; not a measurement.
{"formula": "TiPdZn6", "space_group": "P4/mmm", "property": "Bader charges", "method": {"name": "r²SCAN, with Bader's analysis of the density", "program": "our DFT code", "known_error": "In our tests on over 100 crystals, our DFT code's and VASP's mean charges of an element differed by 0.01 e in the median, and by about 0.3 e at most, in perchlorates, where our DFT code's match a calculation with all the electrons."}, "notes": ["Sites are numbered by element in the order of the structure's list, and are given only where an element's atoms differ by 0.05 e or more.", "A Bader charge is not an oxidation state: in a salt it's usually smaller, and in an alloy it also counts how the atoms share the space.", "Our own script averages the atoms' charges, and gives any maximum of the density on a bond between two like atoms of a non-metal or metalloid to those atoms.", "Electrons between the atoms, as in an electride, count as an atom's unless the density has a maximum there."], "structure": {"cell": {"a": 3.958, "c": 7.242}, "sites": [["Ti", "1a", 0, 0, 0], ["Pd", "1b", 0, 0, 0.5], ["Zn", "1c", 0.5, 0.5, 0], ["Zn", "1d", 0.5, 0.5, 0.5], ["Zn", "4i", 0, 0.5, 0.2538]], "relaxed_in": "r²SCAN", "starting_structure": "a calculated one from the Alexandria database"}, "values": {"mean_charges_e": {"Ti": 1.21, "Pd": -0.66, "Zn": -0.09}, "charges_of_unlike_sites_e": {"Zn1": -0.31, "Zn2": 0.22, "Zn3": -0.11}, "mean_basin_volumes_Å3": {"Ti": 11.1, "Pd": 17.8, "Zn": 14.1}}, "ground_state": {"method": "r²SCAN", "program": "our DFT code", "energy_above_hull_meV_per_atom": 9, "magnetic_order": "none"}, "run_times": {"this_property": ["Our DFT code, r²SCAN single point with Bader charges (8 atoms, 810 k-points): 25 s on 4 vCPUs (AMD EPYC)."]}}